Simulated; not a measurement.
{"formula": "AgSiF6", "space_group": "P-1", "property": "lattice thermal conductivity", "of": {"temperature_K": 300}, "method": {"name": "the phonons' Boltzmann equation with three-phonon, four-phonon and isotope scattering but none by spins, and wave-like tunnelling between branches, on forces from r²SCAN", "program": "The DFT code, phono3py 4.13 and FourPhonon 1.3, with our own scripts for the force constants", "known_error": "In our test of r²SCAN near 300 K on 44 crystals that are bonded in three dimensions, it lay typically 13% above single crystals' measured values and 50% above polycrystals', and one in ten was off by a factor of 2. None of those was a metal or a magnet, or held hydrogen."}, "notes": ["The crystal is taken as perfectly ordered, and any mixing of its elements on one kind of site, as in a solid solution, would usually lower the conductivity, and greatly if their masses differ widely.", "The conductivity is a mean over directions, for the perfect lattice as it is at 0 K, whether or not that survives to this temperature.", "The force constants were fitted to the forces in 178 randomly displaced supercells, with Born charges found by perturbation theory with PBEsol+U, on the crystal as relaxed in that, with a U of 5 eV on Ag.", "The forces are those of the ferromagnetic state that was calculated, at 0 K. Heat that the spins carry is left out, and so is their scattering of phonons. That scattering would lower the lattice's part, above all where the spins are disordered. In our test at 300 K, MnF₂, MnO and MnTe, and NiO and Fe₂O₃ with a U, came out at 0.7 to 1.4 times their measured conductivities, but Cr₂O₃ at 3.4 times.", "The strongest bonds set the cubic forces' share, which says little of a loosely held atom.", "The carriers' medians are weighted by the heat that each mode carries, and that of the free path needn't be the product of the other two. These medians follow whichever modes still carry the heat, so more scattering can raise them.", "The carriers' speed along a direction is only its part that way, and the figures that name no direction are of the mean.", "Branches are counted from the lowest at each wavevector.", "The phonons' mesh has 1,331 wavevectors, and a listed mode's share of the heat is that of all its equivalent wavevectors together. The modes nearest Γ also stand for the longer waves that the mesh misses, so their shares, and those of the lowest frequencies, depend on the mesh. The four-phonon rates are sampled at random, so the lifetime and share of a mode that is scattered mostly that way can be far off.", "Tunnelling between branches is in the conductivity, and is left out of the shares of the heat and of the medians.", "An element's sites are numbered in the order in which the structure lists them.", "The heat capacity and the diffusivity too are the vibrations' alone.", "Wavevectors q are in the reciprocal axes of the conventional cell.", "The remaining notes are on the crystal's structure and ground state.", "r²SCAN can choose the wrong magnetic order, or give one to a crystal that really has none."], "caution": "The crystal's structure or ground state is in some doubt; see the notes after the results.", "structure": {"cell": {"a": 4.832, "b": 4.94, "c": 5.177, "alpha": 114.98, "beta": 90.67, "gamma": 117.09}, "sites": [["Ag", "1a", 0, 0, 0], ["Si", "1f", 0.5, 0, 0.5], ["F", "2i", 0.1666, 0.6238, 0.3022], ["F", "2i", 0.2906, 0.1523, 0.7279], ["F", "2i", 0.4299, 0.1549, 0.2808]], "relaxed_in": "r²SCAN", "starting_structure": "a guess, made by putting other elements into another crystal's structure, and relaxing or resizing it with learned potentials"}, "values": {"conductivity_W_per_m_K": 3.4, "conductivity_by_axis_W_per_m_K": {"a": 3.8, "b": 2.6, "c": 4.3}, "principal_conductivities_W_per_m_K": [2.1, 3.7, 4.3], "isotopically_pure_conductivity_W_per_m_K": 3.4, "conductivity_in_100_nm_grains_W_per_m_K": 2.8, "conductivity_by_axis_within_one_100_nm_grain_W_per_m_K": {"a": 3.1, "b": 2.2, "c": 3.5}, "frequency_below_which_heat_is_carried_in_100_nm_grains_cm-1": {"50%": 58, "90%": 361}, "percent_of_heat_by_the_lowest_three_branches_in_100_nm_grains": 73, "lattice_thermal_diffusivity_mm2_per_s": 1.3, "isochoric_heat_capacity_MJ_per_m3_K": 2.64, "heat_carriers": {"median_free_path_nm": 13, "median_speed_km_per_s": 2.6, "median_lifetime_ps": 4.7, "percent_of_heat_capacity_that_carries_half_the_heat": 1.8}, "heat_carriers_along_the_best_direction": {"median_speed_km_per_s": 2.2, "median_lifetime_ps": 4.6, "percent_of_heat_capacity_that_carries_half_the_heat": 1.0}, "heat_carriers_along_the_worst_direction": {"median_speed_km_per_s": 1.9, "median_lifetime_ps": 5.0, "percent_of_heat_capacity_that_carries_half_the_heat": 0.6}, "frequency_below_which_heat_is_carried_cm-1": {"50%": 51, "90%": 248}, "percent_of_heat_by_frequency_cm-1": {"0 to 50": 49, "50 to 100": 30, "100 to 150": 6, "150 to 200": 3, "200 to 250": 2, "250 to 300": 1, "300 to 350": 1, "350 to 400": 1, "400 to 450": 1, "450 to 500": 2, "over 500": 5}, "percent_of_heat_by_branch": {"1": 33, "2": 27, "3": 18, "4": 2, "5": 2, "6": 3, "7 to 24": 15}, "modes_that_carry_the_most_heat": [{"branch": 3, "at": "q = (0, 0, 1/11)", "equivalent_wavevectors": 2, "frequency_cm-1": 29, "speed_km_per_s": 4.4, "lifetime_ps": 38, "percent_of_heat": 2.5}, {"branch": 1, "at": "q = (0, 1/11, −1/11)", "equivalent_wavevectors": 2, "frequency_cm-1": 19, "speed_km_per_s": 4.2, "lifetime_ps": 28, "percent_of_heat": 1.8}, {"branch": 3, "at": "q = (0, 1/11, −1/11)", "equivalent_wavevectors": 2, "frequency_cm-1": 29, "speed_km_per_s": 4.8, "lifetime_ps": 15, "percent_of_heat": 1.3}, {"branch": 1, "at": "q = (1/11, −1/11, 0)", "equivalent_wavevectors": 2, "frequency_cm-1": 18, "speed_km_per_s": 3.3, "lifetime_ps": 28, "percent_of_heat": 1.2}, {"branch": 3, "at": "q = (1/11, 0, 0)", "equivalent_wavevectors": 2, "frequency_cm-1": 28, "speed_km_per_s": 4.5, "lifetime_ps": 15, "percent_of_heat": 1.1}, {"branch": 1, "at": "q = (1/11, 0, −1/11)", "equivalent_wavevectors": 2, "frequency_cm-1": 15, "speed_km_per_s": 2.8, "lifetime_ps": 40, "percent_of_heat": 1.1}, {"branch": 2, "at": "q = (1/11, 0, 0)", "equivalent_wavevectors": 2, "frequency_cm-1": 23, "speed_km_per_s": 3.9, "lifetime_ps": 19, "percent_of_heat": 1.1}, {"branch": 3, "at": "q = (1/11, −1/11, 0)", "equivalent_wavevectors": 2, "frequency_cm-1": 27, "speed_km_per_s": 3.9, "lifetime_ps": 18, "percent_of_heat": 1.1}], "heat_capacity_weighted_anharmonic_linewidth_percent_of_frequency": 3.2, "cubic_forces_at_classical_thermal_displacements_percent_of_harmonic": 16, "four_phonon_percent_of_heat_carrying_phonons_scattering": 22, "tunnelling_percent_of_conductivity": 7}, "ground_state": {"method": "r²SCAN", "program": "dft", "energy_above_hull_meV_per_atom": 4, "magnetic_order": "ferromagnetic", "kind_of_order_is_decided_in_this_method": false}, "notes_on_the_results": {"notes": ["The direction of the lowest principal value lies 7° from the normal to a and c.", "The conductivity would be 33% higher without four-phonon scattering, and unchanged in the relaxation-time approximation.", "Our own correction for the longest sound waves, which phono3py's mesh samples poorly, gives 9% of the conductivity.", "The grains' walls are taken to scatter every phonon. The conductivity in grains includes 0.25 W/(m K) of tunnelling, which was calculated again with the walls' scattering added to the modes' widths. The values by axis within one grain include tunnelling.", "Tunnelling isn't calculated again for the mean values without four-phonon scattering and with one isotope of each element, but is held at 0.25 W/(m K).", "By the fitted force constants, the lowest optical mode at Γ is 102 cm⁻¹, with 100% of its kinetic energy on F (53% on F2 and 33% on F1); and the lowest mode of the waves that double the cell, at q = (0, 1/2, 0), is 31 cm⁻¹, moving the atoms mostly along a, with 46% of its kinetic energy on Ag, 43% on F (15% on F2 and 15% on F3) and 11% on Si. Under 40 cm⁻¹ the fit can be off by tens of cm⁻¹, and can hide a weak instability. A mode can be low because its atoms are heavy, so these shares needn't show which atom is held most loosely.", "A separate calculation of its harmonic spectrum, by frozen waves, found no imaginary mode at its own wavevectors.", "The remaining notes are on the crystal's structure and ground state.", "The magnetic order is undecided, since the lowest states are too close to rank with confidence.", "The gap depends on the order: in r²SCAN and on the same k-points, another state, with opposed spins and no net moment, has a gap that is 0.10 eV wider.", "Without a U, the gap in r²SCAN of a compound with moments on an open d shell can be several times too narrow."]}, "run_times": {"this_property": ["Drawing of randomly displaced supercells: 2 s on 4 vCPUs (AMD EPYC).", "r²SCAN single point, 176 runs (spin-polarised): from 7 s (24 atoms, 24 k-points) to 49 s (40 atoms, 16 k-points) on 16 vCPUs, summing to 54 min.", "r²SCAN single point, 6 runs (24 atoms, 18 k-points, spin-polarised): 20 to 32 s each on 4 vCPUs (Intel Xeon), summing to 2.7 min.", "PBEsol+U single point, 4 runs (8 atoms, spin-polarised): from 9 s (48 k-points, light settings) to 17 s (100 k-points) on 4 vCPUs (Intel Xeon), summing to 50 s.", "PBEsol+U search for the lowest filling of the orbitals, 2 runs (8 atoms, 3×3×3 k-mesh, spin-polarised, light settings): 7 s each on 4 vCPUs (Intel Xeon).", "PBEsol+U relaxation, 2 runs (8 atoms, spin-polarised): 10 s (100 k-points, 9 steps) and 17 s (392 k-points, 2 steps) on 16 vCPUs (Intel Xeon).", "PBEsol+U single point with band energies, 2 runs (8 atoms, 392 k-points, spin-polarised): 9 s (bands at 46 k-points) and 17 s (bands at 325 k-points) on 16 vCPUs.", "PBEsol+U DFPT permittivity and Born charges with their ground state (8 atoms, 180 k-points, further k-points of its own for the field's response, spin-polarised): 53 s on 16 vCPUs (Intel Xeon).", "phono3py and FourPhonon, phonon Boltzmann transport with three-phonon scattering and randomly sampled four-phonon processes, after a fit of force constants to given forces (8 atoms, 1,331 three-phonon q-points): 11 min on 16 vCPUs (AMD EPYC).", "Together these used 18 vCPU-hours."]}}